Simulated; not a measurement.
{"formula": "Sr2CuZn7", "space_group": "P-4m2", "property": "orbital make-up of the electronic states", "method": {"name": "r²SCAN, with Löwdin's projections of the states", "program": "our DFT code", "known_error": "In our tests on 61 crystals, our DFT code and VASP agreed within 0.05 eV on a centre and 1 point on a share nine times in ten, but another choice of orbitals often changes a share by 10 to 60% of itself, and typically moves a centre by 0.1 eV, or by 0.3 for an early metal's d and 0.7 for a metal's p."}, "notes": ["Our DFT code projects the states on free atoms' orbitals, made orthogonal by Löwdin's method, and our own script averages over energy, so counts and shares are approximate.", "A shell's centre is the mean energy of the middle 80% of its filled states, over all its element's atoms, and its marks are the means around their 10% and 90% points. Its count includes its share of the bonds, so a formally empty shell has one too.", "In our tests against measurement (in arXiv:1505.05245 and arXiv:2007.11150), r²SCAN put the d states of Zn and Cd 1.6 to 3.2 eV too high.", "Energies are from the Fermi level, and states are counted down to −12 eV, or −17 for Zn 3d. A shell may have gaps between its marks, so its centre is a mean and needn't be a level. Weight in a distant band can pull a mark far out, and the centre too.", "Densities of states are of both spins, and are converged to about 5%, except beside narrow peaks and in dips. Those at the Fermi level are averaged over about 0.1 eV, so beside a steep edge they take in its tail.", "The empty d shell of Sr is projected on for the shares, and not for the counts.", "The d shell of Sr is wide enough to take in part of the neighbours' states, so its weight at the Fermi level can be too high."], "caution": "Some of these results are doubtful; see the notes after them.", "values": {"filled_shells": {"Cu 3d": {"electrons_per_atom": 9.9, "centre_eV": -2.95, "lower_mark_eV": -3.5, "upper_mark_eV": -2.4}, "Zn 3d": {"electrons_per_atom": 10.0, "centre_eV": -7.39, "lower_mark_eV": -7.8, "upper_mark_eV": -6.9}}, "states_at_the_fermi_level_per_eV_per_atom": 0.48, "mean_states_per_eV_per_atom_in_ranges_from_the_fermi_level": {"−1.5 to 0 eV": 0.41, "−0.3 to 0 eV": 0.53, "0 to 0.3 eV": 0.46, "0 to 1.5 eV": 0.4}, "shares_at_the_fermi_level_percent": {"Sr 4d": 38, "Cu 3d": 2, "Zn 3d": 1, "the rest": 59}, "states_at_the_fermi_level_per_eV_per_atom_of_its_element": {"Sr 4d": 0.91, "Cu 3d": 0.078, "Zn 3d": 0.007}}, "structure": {"cell": {"a": 4.378, "c": 10.299}, "sites": [["Sr", "2g", 0, 0.5, 0.2456], ["Cu", "1a", 0, 0, 0], ["Zn", "1b", 0.5, 0.5, 0], ["Zn", "1c", 0.5, 0.5, 0.5], ["Zn", "1d", 0, 0, 0.5], ["Zn", "2g", 0, 0.5, 0.6299], ["Zn", "2g", 0, 0.5, 0.8826]], "relaxed_in": "r²SCAN", "starting_structure": "a calculated one from the Alexandria database"}, "ground_state": {"method": "r²SCAN", "program": "our DFT code", "energy_above_hull_meV_per_atom": 37, "magnetic_order": "none"}, "notes_on_the_results": {"notes": ["Within 1.5 eV of the Fermi level the density of states, per eV and atom and averaged over about 0.1 eV, is highest (0.54) at −0.20 eV. Within 1.5 eV of the Fermi level it is lowest (0.28) at the lower end of that range.", "The rest of the states lies in shells that aren't named, such as most elements' outer s, or in no orbital, as between the atoms. At the Fermi level it is so large that the named shells are a poor description. Most metals' empty p shells aren't projected on, so their neighbours' counts and shares take in part of that weight."]}, "run_times": {"this_property": ["Our DFT code, r²SCAN single point with density of states, 2 runs (10 atoms, 256 k-points, 1,575-point k-mesh for the density of states): 28 to 53 s each on 16 vCPUs (AMD EPYC).", "Of these, the runs added for the analysis of the shells (methods run: r²SCAN) used 7.5 vCPU-minutes.", "Of these, the runs added for the analysis of the Fermi level (methods run: r²SCAN) used 14 vCPU-minutes.", "A calculation may also rest on runs that weren't added for it."]}}